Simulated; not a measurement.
{"formula": "Cs2LiHSe", "space_group": "Amm2", "property": "refractive index and optical absorption", "method": {"name": "r²SCAN+rVV10 by independent particles, moved to HSE06's gap, without excitons, local fields, phonons or spin–orbit coupling", "program": "dft", "known_error": "In our tests on 54 crystals with direct gaps over 1.2 eV, it missed the refractive index measured below the gap by 3% on average, while Abbe numbers were about a quarter too high, and absorption near the edge was often only half the measured."}, "notes": ["The onsets share the error of HSE06's gap. In our tests on 150 semiconductors to which it gave 1 to 4 eV, HSE06 missed the measured gap by 0.3 eV on average, and was up to about 1 eV too narrow in ionic ones.", "Coordinates of k are in the reciprocal axes of the conventional cell.", "The remaining notes are on the crystal's structure and ground state.", "The gap in r²SCAN+rVV10 is typically 20 to 30% too narrow, by our tests."], "caution": "Some of these results are doubtful; see the notes after them.", "structure": {"cell": {"a": 4.43, "b": 4.864, "c": 14.722}, "sites": [["Cs", "2a", 0, 0, 0], ["Cs", "2b", 0.5, 0, 0.291], ["Li", "2a", 0, 0, 0.6769], ["H", "2a", 0, 0, 0.8002], ["Se", "2b", 0.5, 0, 0.5989]], "relaxed_in": "r²SCAN+rVV10", "starting_structure": "a calculated one from the Alexandria database"}, "values": {"refractive_index_at_long_wavelengths": 1.87, "electronic_permittivity": 3.48, "refractive_index_at_589_nm": 1.94, "refractive_index_at_589_nm_by_polarisation": {"along a": 1.92, "along b": 1.96, "along c": 1.94}, "birefringence_at_long_wavelengths": 0.036, "birefringence_at_589_nm": 0.045, "abbe_number": 15, "onset_of_direct_absorption_at_1_per_μm_eV": 3.77, "onset_above_band_gap_eV": 0.58, "onset_of_direct_absorption_at_10_per_μm_eV": 4.05, "direct_absorption_at_589_nm_per_μm": 0, "efficiency_of_an_ideal_solar_cell_0.5_μm_thick_by_direct_absorption_percent": 1.0}, "ground_state": {"method": "r²SCAN+rVV10", "program": "dft", "energy_above_hull_meV_per_atom": 65, "magnetic_order": "none"}, "notes_on_the_results": {"notes": ["Every transition is moved up by 0.56 eV, which makes the least direct gap 3.26 eV, as in HSE06. The band gap in HSE06 is 3.19 eV, and without phonons nothing is absorbed between the two.", "The transition across r²SCAN+rVV10's least direct gap, at a point near k = (0, 0.49, 0), is weak: its Kane energy 2|p|²/m is 0.08 eV, as a mean over polarisations (0.00 along a, 0.01 along b and 0.24 along c). The first transition at that point whose mean Kane energy is 1 eV or more lies 1.04 eV higher.", "Direct absorption that is under 1 per μm, but can still matter in a thick piece, begins at the least direct gap of 3.26 eV.", "Some polarisation reaches 1 per μm at 3.32 eV, and at 3.87 eV all of them do, a spread of 0.55 eV. By axis, it is first reached at 3.85 eV along a, 3.87 eV along b and 3.32 eV along c.", "Up to 10 eV, the mean ε₂, smoothed by 0.1 eV, has peaks of 4.2 at 4.8 eV and 4.7 at 6.2 eV.", "Sunlight (AM1.5G) offers 1.1 mA/cm² above the band gap of 3.19 eV, of which a film 500 nm thick on a mirror, with no reflection at its front, absorbs 0.4 by direct transitions. With only the radiative loss of a perfect absorber with that gap, a film's efficiency would be 1.0%.", "Spin–orbit coupling, which is left out, narrows the band gap by 0.06 eV, and may move the onsets by as much."]}, "run_times": {"this_property": ["HSE06 single point with band energies (5 atoms, 75 k-points, bands at 9 k-points): 15 s on 16 vCPUs (Intel Xeon).", "r²SCAN+rVV10 single point with independent-particle optics (5 atoms, 96 k-points, 48 bands, k·p interpolation between the k-points): 30 s on 4 vCPUs (Intel Xeon).", "r²SCAN+rVV10 single point with independent-particle optics (5 atoms, 96 k-points, 1 k-point for the optics, 13 empty bands): 22 s on 4 vCPUs (Intel Xeon).", "Together these used 7.5 vCPU-minutes."]}}